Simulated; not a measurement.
{"formula": "CaPtSi3", "space_group": "I4mm", "property": "orbital make-up of the electronic states", "method": {"name": "r²SCAN, with Löwdin's projections of the states", "program": "our DFT code", "known_error": "In our tests on 61 crystals, our DFT code and VASP agreed within 0.05 eV on a centre and 1 point on a share nine times in ten, but another choice of orbitals often changes a share by 10 to 60% of itself, and typically moves a centre by 0.1 eV, or by 0.3 for an early metal's d and 0.7 for a metal's p."}, "notes": ["Our DFT code projects the states on free atoms' orbitals, made orthogonal by Löwdin's method, and our own script averages over energy, so counts and shares are approximate.", "A shell's centre is the mean energy of the middle 80% of its filled states, over all its element's atoms, and its marks are the means around their 10% and 90% points. Its count includes its share of the bonds, so a formally empty shell has one too.", "Energies are from the Fermi level, and states are counted down to −12 eV, or −17 for Si 3p. A shell may have gaps between its marks, so its centre is a mean and needn't be a level. Weight in a distant band can pull a mark far out, and the centre too.", "Densities of states are of both spins, and are converged to about 5%, except beside narrow peaks and in dips. Those at the Fermi level are averaged over about 0.1 eV, so beside a steep edge they take in its tail.", "The rest of the states lies in shells that aren't named, such as most elements' outer s, or in no orbital, as between the atoms. Most metals' empty p shells aren't projected on, so their neighbours' counts and shares take in part of that weight.", "The empty d shell of Ca is projected on for the shares, and not for the counts.", "The d shell of Ca is wide enough to take in part of the neighbours' states, so its weight at the Fermi level can be too high.", "These states are calculated without spin–orbit coupling, which would split Pt 5d."], "structure": {"cell": {"a": 4.23, "c": 9.825}, "sites": [["Ca", "2a", 0, 0, 0], ["Pt", "2a", 0, 0, 0.3581], ["Si", "2a", 0, 0, 0.6002], ["Si", "4b", 0, 0.5, 0.2408]], "relaxed_in": "r²SCAN", "starting_structure": "a calculated one from the Materials Project"}, "values": {"filled_shells": {"Pt 5d": {"electrons_per_atom": 9.0, "centre_eV": -4.83, "lower_mark_eV": -6.7, "upper_mark_eV": -2.6}, "Si 3p": {"electrons_per_atom": 3.0, "centre_eV": -4.19, "lower_mark_eV": -8.9, "upper_mark_eV": -0.9}}, "states_at_the_fermi_level_per_eV_per_atom": 0.27, "mean_states_per_eV_per_atom_in_ranges_from_the_fermi_level": {"−1.5 to 0 eV": 0.36, "−0.3 to 0 eV": 0.27, "0 to 0.3 eV": 0.26, "0 to 1.5 eV": 0.23}, "shares_at_the_fermi_level_percent": {"Si 3p": 58, "Pt 5d": 12, "Ca 3d": 10, "the rest": 20}, "states_at_the_fermi_level_per_eV_per_atom_of_its_element": {"Ca 3d": 0.14, "Pt 5d": 0.17, "Si 3p": 0.26}}, "ground_state": {"method": "r²SCAN", "program": "our DFT code", "energy_above_hull_meV_per_atom": 12, "magnetic_order": "none"}, "notes_on_the_results": {"notes": ["Within 1.5 eV of the Fermi level the density of states, per eV and atom and averaged over about 0.1 eV, is highest (0.46) at −1.20 eV. Within 1.5 eV of the Fermi level it is lowest (0.18) at +1.15 eV."]}, "run_times": {"this_property": ["Our DFT code, r²SCAN single point with density of states, 2 runs (5 atoms, 9×9×9 k-mesh, 17×17×17 k-mesh for the density of states): 23 to 26 s each on 4 vCPUs (AMD EPYC).", "Of these, the runs added for the analysis of the shells used 1.7 vCPU-minutes.", "Of these, the runs added for the analysis of the Fermi level used 92 vCPU-seconds."]}}